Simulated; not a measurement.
{"formula": "Sr3Mg4Ag4", "space_group": "Immm", "property": "relaxed structure and formation energy", "method": {"name": "r²SCAN", "program": "dft", "known_error": "On alloys and other crystals with few anions or none in our tests, it missed measured formation enthalpies by 0.05 eV per atom and volumes by 1.5% on average. Its competing phases and elements may have used any of our builds. Put on one zero, their energies agreed within 0.13 meV per atom in nine of ten, but about one magnetic run in fifty ended in another state."}, "notes": ["A learned potential took the relaxation's first steps, and DFT finished it. No distortion of lower symmetry was looked for, except any that an order of spins or orbitals brings, so the crystal may be unstable against one.", "The hull is built from a list of measured and predicted phases of these elements, in the same method. Most of those were relaxed by a learned potential and then loosely by DFT, which in a few left the potential's cell as it was.", "In our tests the cohesive energies of 22 transition metals missed by 0.4 eV per atom on average, and a compound carries its elements' errors in proportion.", "The states at the Fermi level are averaged over about 0.1 eV.", "A label such as Sr1 counts that element's sites, in the structure's order.", "The formation energy is relative to fcc Sr (ferromagnetic in r²SCAN, unlike the real metal; the moments lower that metal by about 8 meV per Sr atom), hcp Mg and fcc Ag.", "Our list of phases has no other structure of this formula, so none was compared."], "values": {"formation_energy_eV_per_atom": -0.22, "energy_above_hull_meV_per_atom": 13, "cohesive_energy_eV_per_atom": 2.38, "band_gap_eV": 0.0, "states_at_fermi_level_per_eV_per_atom": 0.5, "unenhanced_sommerfeld_coefficient_mJ_per_K2_per_mol_of_atoms": 1.19, "density_g_per_cm3": 4.52, "volume_Å3_per_atom": 26.44, "magnetic_order": "none", "dimensions_of_bonding": 3, "is_polar": false, "nearest_neighbours_Å": {"Mg–Ag": 2.85, "Sr–Ag": 3.33}, "neighbours": {"Sr1": "6 Ag (2 at 3.43 and 4 at 3.45 Å) and 8 Mg at 3.90 Å", "Sr2": "6 Ag (4 at 3.33 and 2 at 3.34 Å), 6 Mg (4 at 3.50 and 2 at 3.51 Å) and 1 Sr at 3.81 Å", "Mg": "4 Ag (2 at 2.85, 1 at 2.93 and 1 at 3.00 Å), 3 Mg (1 at 3.16 and 2 at 3.36 Å) and 5 Sr (2 at 3.50, 1 at 3.51 and 2 at 3.90 Å)", "Ag1": "2 Mg at 2.93 Å, 1 Ag at 3.03 Å and 6 Sr (4 at 3.33 and 2 at 3.45 Å)", "Ag2": "6 Mg (4 at 2.85 and 2 at 3.00 Å) and 3 Sr (2 at 3.34 and 1 at 3.43 Å)"}, "lowest_mixture_of_other_formulas": [{"formula": "SrMg4Ag2", "space_group": "P4_2/mnm", "share_of_atoms": 0.636, "formation_energy_eV_per_atom": -0.2, "structure_is_from": "Alexandria"}, {"formula": "SrAg", "space_group": "Pnma", "share_of_atoms": 0.364, "formation_energy_eV_per_atom": -0.289, "structure_is_from": "the Materials Project"}], "energy_above_that_mixture_meV_per_atom": 13}, "structure": {"cell": {"a": 4.543, "b": 8.222, "c": 15.57}, "sites": [["Sr", "2a", 0, 0, 0], ["Sr", "4j", 0.5, 0, 0.3777], ["Mg", "8l", 0, 0.3079, 0.3235], ["Ag", "4h", 0, 0.1841, 0.5], ["Ag", "4i", 0, 0, 0.2204]], "relaxed_in": "r²SCAN", "before_relaxation": {"source": "a calculated one from the Alexandria database", "space_group": "Immm", "cell": {"a": 4.622, "b": 8.182, "c": 15.647}, "sites": [["Sr", "2a", 0, 0, 0], ["Sr", "4j", 0.5, 0, 0.3775], ["Mg", "8l", 0, 0.3076, 0.3241], ["Ag", "4h", 0, 0.1868, 0.5], ["Ag", "4i", 0, 0, 0.2209]]}}, "notes_on_the_results": {"notes": ["The relaxed crystal is itself among the listed phases, one from Alexandria.", "No lower state came from starting with parallel spins."]}, "run_times": {"relaxation_and_ground_state": ["The learned potential PET-MAD, first guess at the structure, which DFT may not use (11 atoms): 18 s on 4 vCPUs (AMD EPYC).", "r²SCAN single point, 5 runs (11 atoms): from 6 s (135 k-points, light settings) to 23 s (288 k-points) on 4 vCPUs (AMD EPYC), summing to 79 s.", "r²SCAN relaxation, 2 runs (11 atoms): 15 s (135 k-points, 7 steps) and 19 s (288 k-points, 5 steps) on 16 vCPUs (AMD EPYC).", "r²SCAN single point with band energies (11 atoms, 160 k-points, bands at 176 k-points): 19 s on 16 vCPUs (AMD EPYC).", "Together these used 21 vCPU-minutes."]}}